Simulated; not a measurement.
{"formula": "LaNiIn4", "space_group": "Cmcm", "property": "core-level shift in X-ray photoemission", "of": {"line": "In 3d", "reference": "indium, in space group 139"}, "method": {"name": "r²SCAN without spin–orbit coupling, with a core electron lifted to the Fermi level on one atom in a supercell of 72 atoms, and the valence electrons relaxed (ΔSCF). Our own script subtracts the reference crystal's result", "program": "VASP 6.6.1", "known_error": "In our tests on 43 lines of metals it missed the measured shifts by 0.3 eV on average, and Pd's and Pt's in intermetallics were about 0.6 too high."}, "notes": ["The sites of In are numbered as the structure lists them, and a value without a site is the mean over its atoms.", "A positive shift is a higher binding energy than the reference's. The initial-state part is from the level's depth in the ground state, and the screening part is positive where the hole is screened less well than in the reference. Satellites, vibrations and surfaces are left out.", "The level's depth is from the crystal's own cell, and the screening part from two runs of the supercell with the same settings, with the hole and without. There the hole's atom is a species of its own, and the others may have softer PAW files.", "The reference was calculated at its measured structure."], "structure": {"cell": {"a": 4.497, "b": 16.949, "c": 7.24}, "sites": [["La", "4c", 0, 0.3831, 0.25], ["Ni", "4c", 0, 0.7263, 0.25], ["In", "4a", 0, 0, 0], ["In", "4c", 0, 0.5768, 0.25], ["In", "8f", 0, 0.1899, 0.0495]], "relaxed_in": "r²SCAN", "starting_structure": "a measured one from the Crystallography Open Database"}, "values": {"binding_energy_from_the_fermi_level_eV": 443.78, "binding_energy_shift_eV": -0.12, "initial_state_part_eV": -0.1, "screening_part_eV": -0.02, "binding_energy_from_the_fermi_level_by_site_eV": {"In1": 443.8, "In2": 443.76, "In3": 443.77}, "binding_energy_shift_by_site_eV": {"In1": -0.1, "In2": -0.13, "In3": -0.13}, "initial_state_part_by_site_eV": {"In1": -0.05, "In2": -0.09, "In3": -0.14}, "screening_part_by_site_eV": {"In1": -0.05, "In2": -0.05, "In3": 0.0}, "counted_from": "the Fermi level", "reference_counted_from": "the Fermi level"}, "ground_state": {"method": "r²SCAN", "program": "our DFT code", "energy_above_hull_meV_per_atom": 0, "magnetic_order": "none"}, "run_times": {"this_property": ["VASP, r²SCAN ground state with its core levels, 2 runs: 42 s (1 atom, 20×20×20 k-mesh) and 49 min (12 atoms, 360 k-points) on 16 vCPUs (AMD EPYC).", "VASP, r²SCAN ΔSCF core-level binding energy from a ground state and a core-hole run, 4 runs: from 4.8 min (27 atoms, 75 k-points) to 57 min (72 atoms, 16 k-points) on 16 vCPUs, summing to 2.7 h.", "Together these used 56 vCPU-hours.", "Its runs, timed or not, include those on its reference."]}}